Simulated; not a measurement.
{"formula": "Pb2InTaO6", "space_group": "C2/m", "property": "refractive index and optical absorption", "method": {"name": "r²SCAN with spin–orbit coupling, by independent particles, with the shift that would give HSE06's gap without the coupling, and without excitons, local fields or phonons", "program": "dft", "known_error": "In our tests it missed 15 measured gaps of compounds of Tl, Pb or Bi by 0.4 eV on average, mostly too low, and eight refractive indices were 4% too high."}, "notes": ["Each transition is smeared by 0.1 eV, which limits how well an onset is placed.", "The onsets share the error of HSE06's gap. In our tests on 25 oxides of early transition metals to which it gave 2 to 4 eV, HSE06 missed the measured gap, mostly an edge of absorption, by 0.4 eV on average, and was usually too wide.", "The remaining notes are on the crystal's structure and ground state.", "The gap in r²SCAN is typically 20 to 30% too narrow, by our tests.", "With spin–orbit coupling a gap in r²SCAN is usually too narrow, so it needn't be nearer the real one than the gap without."], "values": {"refractive_index_at_long_wavelengths": 2.4, "electronic_permittivity": 5.77, "refractive_index_at_589_nm": 2.51, "refractive_index_at_589_nm_by_polarisation": {"along b": 2.5, "perpendicular to the ab plane": 2.5, "along a": 2.54}, "birefringence_at_long_wavelengths": 0.033, "birefringence_at_589_nm": 0.044, "abbe_number": 17, "onset_of_direct_absorption_at_1_per_μm_eV": 3.22, "onset_above_band_gap_eV": 0.18, "onset_of_direct_absorption_at_10_per_μm_eV": 4.04, "direct_absorption_at_589_nm_per_μm": 0, "efficiency_of_an_ideal_solar_cell_0.5_μm_thick_by_direct_absorption_percent": 2.5}, "structure": {"cell": {"a": 9.931, "b": 5.778, "c": 5.846, "beta": 125.37}, "sites": [["Pb", "4i", 0.2479, 0, 0.7306], ["In", "2a", 0, 0, 0], ["Ta", "2d", 0, 0.5, 0.5], ["O", "4i", 0.2618, 0, 0.1909], ["O", "8j", 0.0435, 0.2573, 0.3063]], "relaxed_in": "r²SCAN", "starting_structure": "a calculated one, made by putting other elements into a structure from the Materials Project or the Crystallography Open Database and relaxing it with the learned potential PET-OMat"}, "ground_state": {"method": "r²SCAN", "program": "dft", "energy_above_hull_meV_per_atom": 38, "magnetic_order": "none"}, "notes_on_the_results": {"notes": ["Every transition is moved up by 0.62 eV, which without the coupling would make the least direct gap 3.45 eV, as in HSE06. The coupling narrows r²SCAN's least direct gap by 0.30 eV, to 2.53 eV, which the shift makes 3.15 eV. It narrows r²SCAN's band gap by 0.30 eV, and the same change turns the 3.33 eV in HSE06 into 3.04 eV.", "Some polarisation reaches 1 per μm at 3.15 eV, and at 3.66 eV all of them do, a spread of 0.51 eV. The first polarisation lies nearly perpendicular to the bc plane and the last along b, 90° apart.", "Up to 10 eV, the mean ε₂, smoothed by 0.1 eV, has a peak of 8.9 at 6.1 eV.", "Sunlight (AM1.5G) offers 1.7 mA/cm² above the band gap of 3.04 eV, of which a film 500 nm thick on a mirror, with no reflection at its front, absorbs 1.0 by direct transitions. With only the radiative loss of a perfect absorber with that gap, a film's efficiency would be 2.5%.", "Without the coupling, by the same functional and shift, absorption would reach 1 per μm at 3.53 eV, which is 0.20 eV above its band gap of 3.33 eV; the spread between polarisations would be 0.51 eV; the index at 589 nm would be 2.45; the Abbe number would be 20.3; a film's efficiency would be 1.1%."]}, "run_times": {"this_property": ["r²SCAN single point (10 atoms, 4×4×4 k-mesh): 7 s on 4 vCPUs (Intel Xeon).", "HSE06 single point with band energies (10 atoms, 4×4×4 k-mesh, bands at 1 k-point): 20 s on 16 vCPUs (Intel Xeon 6975P-C).", "r²SCAN+SOC single point with band energies (10 atoms, 4×4×4 k-mesh, with a search for the band edges over many further k-points): 11 s on 16 vCPUs (Intel Xeon).", "r²SCAN+SOC single point with independent-particle optics (10 atoms, 5×5×5 k-mesh, 15×15×15 k-mesh for the optics, 162 bands): 12 min on 16 vCPUs (Intel Xeon).", "r²SCAN single point with independent-particle optics (10 atoms, 5×5×5 k-mesh, 15×15×15 k-mesh for the optics, 81 bands): 47 s on 16 vCPUs (Intel Xeon).", "r²SCAN single point with independent-particle optics (10 atoms, 5×5×5 k-mesh, 81 bands, k·p interpolation between the k-points): 65 s on 4 vCPUs (Intel Xeon).", "Together these used 3.7 vCPU-hours."]}}